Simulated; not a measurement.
{"formula": "Pd5Cu3", "space_group": "Cmmm", "property": "plasma frequency and Fermi velocity", "method": {"name": "r²SCAN", "program": "The DFT code and BoltzTraP2 26.3.1", "known_error": "In our tests on 28 metals, its plasma frequencies missed the measured ones by 13% in the median and were mostly too high, most of all in the magnets Fe and FeSn, at 1.7 and 2.6 times the measured."}, "notes": ["The sums over the Fermi surface are at 300 K, without spin–orbit coupling. The plasma frequency is Drude's, unscreened. All electrons are taken to have one mean free path λ, which isn't calculated. Correlations that make electrons heavier are left out."], "caution": "Some of these results are doubtful; see the notes after them.", "values": {"plasma_frequency_eV": 5.7, "rms_fermi_velocity_1e5_m_per_s": 4.25, "resistivity_times_mean_free_path_1e-16_ohm_m2": 8.02, "lowest_plasma_frequency_eV": 5.56, "highest_plasma_frequency_eV": 5.84, "resistivity_times_mean_free_path_along_best_axis_1e-16_ohm_m2": 7.65, "resistivity_times_mean_free_path_along_worst_axis_1e-16_ohm_m2": 8.77}, "structure": {"cell": {"a": 7.433, "b": 7.705, "c": 3.836}, "sites": [["Pd", "2a", 0, 0, 0], ["Pd", "4e", 0.25, 0.25, 0], ["Pd", "4h", 0.2641, 0, 0.5], ["Cu", "2b", 0.5, 0, 0], ["Cu", "4j", 0, 0.2452, 0.5]], "relaxed_in": "r²SCAN", "starting_structure": "a calculated one from the Open Quantum Materials Database"}, "ground_state": {"method": "r²SCAN", "program": "dft", "energy_above_hull_meV_per_atom": 15, "magnetic_order": "none"}, "notes_on_the_results": {"notes": ["The plasma frequency is 5.84 eV along c, 5.70 along b and 5.56 along a, with a root mean square of 5.70. On their own k-mesh, these sums have 0.95 states per eV and atom at the Fermi level.", "The resistivity times λ is 7.65 × 10⁻¹⁶ Ω m² along c, 7.74 along b and 8.77 along a, with a harmonic mean of 8.02.", "A check of the slopes at some points suggests that the interpolation makes the plasma frequency about 4% too low."]}, "run_times": {"this_property": ["r²SCAN single point with band energies (8 atoms, 432 k-points, bands at 124 k-points): 21 s on 4 vCPUs (AMD EPYC).", "r²SCAN single point with band energies, 32 runs (8 atoms, 432 k-points): from 12 s (bands at 283 k-points) to 22 s (bands at 952 k-points) on 16 vCPUs (AMD EPYC), summing to 8.6 min.", "BoltzTraP2, band interpolation and Boltzmann transport, 4 runs (8 atoms, 10 bands): from 15 s (283 irreducible k-points) to 43 s (1,969 irreducible k-points) on 4 vCPUs (AMD EPYC), summing to 98 s.", "BoltzTraP2, band interpolation and Boltzmann transport, 2 runs (8 atoms, 10 bands): 1.8 min (5,381 irreducible k-points) and 14 min (15,228 irreducible k-points) on 32 vCPUs (Intel Xeon).", "Together these used 11 vCPU-hours."]}}